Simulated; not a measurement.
{"formula": "HfCu12", "space_group": "I4/mmm", "property": "relaxed structure and formation energy", "method": {"name": "r²SCAN", "program": "dft", "known_error": "On alloys and other crystals with few anions or none in our tests, it missed measured formation enthalpies by 0.05 eV per atom and volumes by 1.5% on average. Its competing phases and elements may have used any of our builds. Put on one zero, their energies agreed within 0.13 meV per atom in nine of ten, but about one magnetic run in fifty ended in another state."}, "notes": ["A learned potential took the relaxation's first steps, and DFT finished it. No distortion of lower symmetry was looked for, except any that an order of spins or orbitals brings, so the crystal may be unstable against one.", "The values with spin–orbit coupling rest on a further run, with no atom moved. All the others leave it out.", "The hull is built from a list of measured and predicted phases of these elements, in the same method. Most of those were relaxed by a learned potential and then loosely by DFT, which in a few left the potential's cell as it was.", "In our tests the cohesive energies of 22 transition metals missed by 0.4 eV per atom on average, and a compound carries its elements' errors in proportion.", "The states at the Fermi level are averaged over about 0.1 eV.", "A label such as Cu1 counts that element's sites, in the structure's order.", "The formation energy is relative to hcp Hf and fcc Cu.", "Our list of phases has no other structure of this formula, so none was compared."], "values": {"formation_energy_eV_per_atom": 0.004, "energy_above_hull_meV_per_atom": 65, "cohesive_energy_eV_per_atom": 4.08, "band_gap_eV": 0.0, "states_at_fermi_level_per_eV_per_atom": 0.37, "unenhanced_sommerfeld_coefficient_mJ_per_K2_per_mol_of_atoms": 0.88, "density_g_per_cm3": 9.68, "volume_Å3_per_atom": 12.42, "magnetic_order": "none", "formation_energy_with_spin_orbit_eV_per_atom": 0.004, "band_gap_with_spin_orbit_eV": 0.0, "states_at_fermi_level_with_spin_orbit_per_eV_per_atom": 0.37, "dimensions_of_bonding": 3, "is_polar": false, "nearest_neighbours_Å": {"Cu–Cu": 2.35, "Hf–Cu": 2.92}, "neighbours": {"Hf": "20 Cu (4 at 2.92, 8 at 2.95 and 8 at 3.16 Å)", "Cu1": "10 Cu (2 at 2.35, 4 at 2.40 and 4 at 2.53 Å) and 2 Hf at 3.16 Å [icosahedron]", "Cu2": "13 Cu at 2.44 to 2.92 Å and 1 Hf at 2.92 Å", "Cu3": "10 Cu at 2.40 to 2.67 Å and 2 Hf at 2.95 Å [distorted icosahedron]"}, "lowest_mixture_of_other_formulas": [{"formula": "Cu", "share_of_atoms": 0.538}, {"formula": "HfCu5", "space_group": "F-43m", "share_of_atoms": 0.462, "formation_energy_eV_per_atom": -0.133, "structure_is_by_analogy": true}], "energy_above_that_mixture_meV_per_atom": 65}, "structure": {"cell": {"a": 8.286, "c": 4.705}, "sites": [["Hf", "2a", 0, 0, 0], ["Cu", "8f", 0.25, 0.25, 0.25], ["Cu", "8i", 0.3526, 0, 0], ["Cu", "8j", 0.2861, 0.5, 0]], "relaxed_in": "r²SCAN", "before_relaxation": {"source": "a calculated one from the Alexandria database", "space_group": "I4/mmm", "cell": {"a": 8.385, "c": 4.765}, "sites": [["Hf", "2a", 0, 0, 0], ["Cu", "8f", 0.25, 0.25, 0.25], ["Cu", "8i", 0.3514, 0, 0], ["Cu", "8j", 0.2868, 0.5, 0]]}}, "notes_on_the_results": {"notes": ["No lower state came from starting with parallel or opposed spins."]}, "run_times": {"relaxation_and_ground_state": ["The learned potential PET-MAD, first guess at the structure, which DFT may not use (13 atoms): 13 s on 4 vCPUs (AMD EPYC).", "r²SCAN single point, 7 runs (13 atoms): from 12 s (256 k-points, light settings) to 36 s (648 k-points) on 4 vCPUs, summing to 2.2 min.", "r²SCAN single point, 3 runs (26 atoms, spin-polarised, light settings): from 17 s (90 k-points) to 56 s (128 k-points) on 16 vCPUs (Intel Xeon), summing to 2.0 min.", "r²SCAN relaxation (13 atoms, 256 k-points, 6 steps): 11 s on 16 vCPUs (Intel Xeon).", "r²SCAN single point with band energies (13 atoms, 320 k-points, bands at 145 k-points): 35 s on 16 vCPUs (Intel Xeon).", "r²SCAN single point with density of states (13 atoms, 6×6×6 k-mesh, 12×12×12 k-mesh for the density of states): 19 s on 16 vCPUs (Intel Xeon).", "r²SCAN+SOC single point with density of states (13 atoms, 6×6×6 k-mesh, 12×12×12 k-mesh for the density of states): 86 s on 16 vCPUs (Intel Xeon).", "Together these used 82 vCPU-minutes."]}}